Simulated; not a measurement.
{"film": "amorphous In–Ga–Zn oxide (In:Ga:Zn = 2:3:1)", "defect": "an oxygen vacancy", "method": "Plane-wave PAW DFT in VASP 6.6.1, with the potentials In_d, Ga_d_GW, Zn, O and H, at 450 eV, in a periodic amorphous cell of about 72 metal atoms, made self-consistent at the one k-point (¼, ¼, ¼). Each run begins with a rough one in PBEsol, which in a charged cell gives a BRMIX warning, as it starts from neutral atoms. Every run is a single point at a structure that r²SCAN relaxed in our DFT code, in a cell that a learned potential had quenched. A defect's structure is a minimum from a search about one site. It needn't be the lowest there, nor its charge the stable one. The cell has one defect for about 100 O, and a uniform background cancels any charge. Its O are matched to the perfect film's by the least movement, which also names any vacant site, and a distance from the defect is from the nearest of that site and its H. r²SCAN and LAK are meta-GGAs, and HSE06 is a screened hybrid. A shift is a core electron's binding energy, as XPS sees it, less its element's mean in the perfect cell. An initial-state shift has no hole, and is that of the depth of r²SCAN's 1s level, for the metals too. A shift with the hole comes from the cost in total energy of taking an electron from one atom's O 1s, In 3d, Ga 2p or Zn 2p shell and out of the cell, while the valence electrons relax, without spin, and the atoms and the other core electrons are held. That cost less the 1s level's depth is set against its mean over eight O, or two atoms of that metal, drawn at random from the perfect cell, and the difference is added to the initial-state shift. A defect's cell is aligned with the perfect one on the levels of the half of the atoms that lie furthest from the defect. The atoms described are any hydroxyl's O, the nearest metal to any H on metal and, where electrons are trapped, the nearby metal or pair of metals whose spheres gain most s electrons in r²SCAN. Beside an H, those must also match the metals that hold the electrons in our DFT code. If that leaves no O or no metal, the most changed one is added, which is that within 4 Å whose 1s level the defect moves most, up or down. In, Ga and Zn count as bonded to O within 2.65, 2.35 and 2.5 Å, and to H within 2.45, 2.2 and 2.25, and H to O within 1.3.", "film's_making": "The film is modelled by 8 cubic, periodic and stoichiometric cells of 174 atoms, with no surface and no hydrogen of their own. A learned potential cooled each from a melt, at 10 K/ps from 1,900 to 700 K, at no pressure. r²SCAN relaxed the cells to zero pressure, though a cube keeps a shear stress of about 1 GPa, and aged them: it put a vacancy (neutral, and +2) or a proton at each O, or a hydride beside each metal atom, relaxed, undid that and relaxed again, and kept any form that was over 0.04 eV lower with no O–O or metal–metal bond. A wider search can still find lower ones. A sputtered or ALD film isn't made so, and its structure may differ.", "known_errors": "An initial-state shift can have the wrong sign beside a defect: in our first 450 or so defects, r²SCAN's hole added 0.4 to 1.0 eV at a hydroxyl, and took 0.3 to 1.0 eV from a metal with trapped electrons, 0.2 ± 0.1 from a hydride's metal and 0.1 ± 0.2 from an O beside a vacancy. Beside a charged defect that was alone, with no free carriers, the shifts would be roughly 0.2 eV higher for each positive charge and lower for each negative one, which can be 100% of them, and that isn't added. The few drawn atoms leave the zero of the shifts with a hole unsure by about 0.04 eV, or 8% of a shift of 0.5 eV. In five defects' cells, a cutoff of 600 eV or four k-points moved r²SCAN's shifts by at most 0.01 eV, or 2% of their mean size. Between gases, such shifts were within about 5% of those of PySCF with all electrons, though each metal had only two or three gases. No larger cell was tried, and no second code has repeated a film.", "lab_check": "Against hydroxyls' measured O 1s shifts in eight crystalline hydroxides and oxyhydroxides, r²SCAN's were 14% (0.16 eV) off on average, mostly too small, which passes our bar of 25%. LAK's and HSE06's were 12% off. In amorphous InGaZnO₄, ZnGa₂O₄ and ZnAl₂O₄, seven separations of O 1s from a metal's line, less the same in that metal's own oxide, were 92% (0.23 eV) off in r²SCAN, which misses that bar, though the sources themselves scatter by 0.1 to 0.3 eV. The shifts of metal–metal bonds in GaSe and InSe had the right sign and were 33% too small, but are too few for a test. No shift at a vacancy or a hydride was checked.", "series": "XPS shifts: oxygen vacancies in amorphous In–Ga–Zn oxide (In:Ga:Zn = 2:3:1)", "cell": {"name": "cell 1, site 86", "atoms_with_no_defect": "In24 Ga36 Zn12 O102", "side_Å": 13.03, "film's_density_g/cm³": 5.81}, "charge": "+2", "metals_about_the_vacant_site_in_the_perfect_film": "InGa2", "atoms_within_4_Å_of_the_defect_or_described_below,_by_their_numbers_in_this_cell,_xyz_in_Å": "the vacant site: 0.00 0.00 0.00; O 81: 0.90 1.46 1.42; Ga 35: 2.26 0.66 0.47; In 8: -0.38 -1.76 1.80; O 140: 2.54 -1.10 -0.11; O 159: -0.01 2.74 -0.79; O 156: 0.10 -2.87 0.12; O 147: -1.94 -0.53 2.18; O 132: 1.39 -1.11 2.59; O 97: -1.93 0.82 -2.60; Ga 29: -1.59 2.42 -1.71; In 16: 1.68 -2.59 -1.37; O 145: 2.79 1.68 -0.91; Ga 53: 1.43 2.45 -1.90; O 169: 0.60 -1.66 -2.94; Zn 67: 0.96 0.68 3.23; Zn 64: -0.49 -0.15 -3.43; Ga 32: 0.56 3.30 1.18; O 154: 1.05 1.33 -3.36; O 120: -3.89 -0.84 0.06", "about_this_form": ["The perfect film here is a lower form of the cell, to which the search for this defect led, though the drawn atoms are the first form's.", "The film doesn't go back once this defect is undone, so its changes include a lasting rearrangement."], "atoms": [{"line": "O 1s of atom 145", "is": "the most changed O within 4 Å", "neighbours_(and_how_many_O_each_metal_has)": "Ga at 1.80 Å (4 O), Ga at 1.85 Å (4 O), In at 2.28 Å (5 O)", "from_the_defect_Å": 3.38, "in_the_perfect_film": "Ga at 1.83 Å (5 O), Ga at 1.96 Å (5 O), In at 2.26 Å (5 O)", "moved_from_there_Å": 0.34, "initial-state_shift_in_r²SCAN_eV": -0.28, "of_which_the_change_from_the_perfect_film_eV": 0.48, "shift_with_the_hole_eV": {"r²SCAN": -0.14, "LAK": -0.14, "HSE06": -0.14}}, {"line": "In 3d of atom 8", "is": "the most changed metal within 4 Å", "neighbours": "O at 2.02, 2.04, 2.07, 2.18 and 2.40 Å; nearest metal Ga at 2.90 Å", "from_the_defect_Å": 2.54, "in_the_perfect_film": "O at 2.04, 2.06, 2.08, 2.15 and 2.38 Å; nearest metal Ga at 2.96 Å", "moved_from_there_Å": 0.42, "initial-state_shift_in_r²SCAN_eV": 0.29, "of_which_the_change_from_the_perfect_film_eV": 0.29, "shift_with_the_hole_eV": {"r²SCAN": 0.33, "LAK": 0.32, "HSE06": 0.37}}], "other_atoms_within_4_Å": {"columns": "the atom (and its neighbours), its distance from the defect in Å, its initial-state shift in r²SCAN, and the change in that from the perfect film, in eV", "rows": ["O 81 (Ga2Zn, was Ga2Zn2) 2.23 -0.07 0.19", "Ga 35 (4 O, was 5 O) 2.40 -0.19 0.18", "O 140 (In2Ga2) 2.77 0.16 0.20", "O 159 (Ga3) 2.85 0.07 0.23", "O 156 (In3Ga) 2.87 0.33 0.07", "O 147 (InGa2) 2.97 0.04 0.19", "O 132 (In3Zn) 3.14 -0.13 0.04", "O 97 (GaZn2, was GaZn3) 3.34 -0.11 -0.47", "Ga 29 (4 O) 3.36 -0.11 -0.07", "In 16 (5 O) 3.38 0.05 0.03", "Ga 53 (4 O, was 5 O) 3.42 0.00 0.11", "O 169 (InGaZn) 3.43 -0.08 0.01", "Zn 67 (4 O) 3.43 -0.41 -0.14", "Zn 64 (4 O) 3.46 0.14 -0.08", "Ga 32 (5 O) 3.55 -0.01 0.16", "O 154 (InGaZn2) 3.76 0.70 0.30", "O 120 (InGaZn) 3.98 0.04 0.03"]}, "initial-state_shifts_in_r²SCAN_of_the_cell's_101_O": {"mean_change_from_the_perfect_film_of_the_11_within_4_Å_eV": 0.12, "greatest_eV": {"here": 1.07, "at_the_same_sites_in_the_perfect_film": 1.22}, "number_over_+0.8_eV": {"here": 3, "at_the_same_sites_in_the_perfect_film": 2}}, "rough_addition_to_the_shifts_beside_the_defect_if_it_were_alone,_with_no_background_or_free_carriers,_as_a_point_charge_in_the_film's_calculated_static_permittivity_eV": 0.4, "mean_seconds_for_one_hole_on_16_vCPUs,_with_the_last_two_starting_from_r²SCAN's_orbitals": {"the start in PBEsol": 271, "r²SCAN": 520, "LAK": 612, "HSE06": 3006}, "run_times": ["r²SCAN ground state, with core levels and field gradients, in VASP, 2 runs (173 to 174 atoms): 734 to 914 s each on 16 vCPUs (AMD EPYC).", "single points with a core hole in r²SCAN, then LAK, then HSE06, in VASP, 2 runs (173 atoms): 3,917 to 4,905 s each on 16 vCPUs (AMD EPYC, Intel Xeon).", "LAK ground state, with core levels and field gradients, in VASP (173 atoms): 714 s on 16 vCPUs (AMD EPYC).", "HSE06 ground state, with core levels and field gradients, in VASP (173 atoms): 2,816 s on 16 vCPUs (AMD EPYC)."]}